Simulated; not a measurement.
{"formula": "HfTiCAs", "space_group": "P-3m1", "property": "orbital make-up of the electronic states", "method": {"name": "r²SCAN, with Löwdin's projections of the states", "program": "our DFT code", "known_error": "In our tests on 61 crystals, our DFT code and VASP agreed within 0.05 eV on a centre and 1 point on a share nine times in ten, but another choice of orbitals often changes a share by 10 to 60% of itself, and typically moves a centre by 0.1 eV, or by 0.3 for an early metal's d and 0.7 for a metal's p."}, "notes": ["Our DFT code projects the states on free atoms' orbitals, made orthogonal by Löwdin's method, and our own script averages over energy, so counts and shares are approximate.", "A shell's centre is the mean energy of the middle 80% of its filled states, over all its element's atoms, and its marks are the means around their 10% and 90% points. Its count includes its share of the bonds, so a formally empty shell has one too.", "Energies are from the Fermi level, and states are counted down to −17 eV. A shell may have gaps between its marks, so its centre is a mean and needn't be a level. Weight in a distant band can pull a mark far out, and the centre too.", "Densities of states are of both spins, and are converged to about 5%, except beside narrow peaks and in dips. Those at the Fermi level are averaged over about 0.1 eV, so beside a steep edge they take in its tail.", "The rest of the states lies in shells that aren't named, such as most elements' outer s, or in no orbital, as between the atoms. Most metals' empty p shells aren't projected on, so their neighbours' counts and shares take in part of that weight.", "These states are calculated without spin–orbit coupling, which would split Hf 5d."], "structure": {"cell": {"a": 3.343, "c": 12.046}, "sites": [["Hf", "2d", "1/3", "2/3", 0.1041], ["Ti", "2d", "1/3", "2/3", 0.407], ["C", "1a", 0, 0, 0], ["C", "1b", 0, 0, 0.5], ["As", "2d", "1/3", "2/3", 0.7367]], "relaxed_in": "r²SCAN", "starting_structure": "a calculated one from the Open Quantum Materials Database"}, "values": {"filled_shells": {"Hf 5d": {"electrons_per_atom": 3.0, "centre_eV": null, "lower_mark_eV": null, "upper_mark_eV": -0.6}, "Ti 3d": {"electrons_per_atom": 2.8, "centre_eV": -2.46, "lower_mark_eV": null, "upper_mark_eV": -0.3}, "C 2p": {"electrons_per_atom": 3.4, "centre_eV": -3.33, "lower_mark_eV": -5.1, "upper_mark_eV": -2.1}, "As 4s": {"electrons_per_atom": 1.5, "centre_eV": -11.2, "lower_mark_eV": -12.5, "upper_mark_eV": -8.4}, "As 4p": {"electrons_per_atom": 3.7, "centre_eV": -3.22, "lower_mark_eV": -5.4, "upper_mark_eV": -0.9}}, "states_at_the_fermi_level_per_eV_per_atom": 0.6, "mean_states_per_eV_per_atom_in_ranges_from_the_fermi_level": {"−1.5 to 0 eV": 0.37, "−0.3 to 0 eV": 0.58, "0 to 0.3 eV": 0.48, "0 to 1.5 eV": 0.33}, "shares_at_the_fermi_level_percent": {"Ti 3d": 49, "Hf 5d": 29, "As 4p": 14, "C 2p": 5, "the rest": 3}, "states_at_the_fermi_level_per_eV_per_atom_of_its_element": {"Hf 5d": 0.69, "Ti 3d": 1.18, "C 2p": 0.11, "As 4s": 0.011, "As 4p": 0.33}}, "ground_state": {"method": "r²SCAN", "program": "our DFT code", "energy_above_hull_meV_per_atom": 45, "magnetic_order": "none"}, "notes_on_the_results": {"notes": ["Part of Hf 5d lies far down, among the s bands, which pull its lower mark down to −9.9 eV, and can pull its centre too, which comes out at −3.60 eV, so neither is given as a value.", "Part of Ti 3d lies far down, among the s bands, which pull its lower mark down to −7.0 eV, so that isn't given as a value.", "Within 1.5 eV of the Fermi level the density of states, per eV and atom and averaged over about 0.1 eV, is highest (0.61) at −0.05 eV. It stays above half of that from −0.83 to +0.42 eV. Within 1.5 eV of the Fermi level it is lowest (0.14) at +0.70 eV."]}, "run_times": {"this_property": ["Our DFT code, r²SCAN single point with density of states (8 atoms, 432 k-points, 3,174-point k-mesh for the density of states): 26 s on 16 vCPUs (Intel Xeon)."]}}